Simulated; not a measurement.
{"formula": "LaAu", "space_group": "Pnma", "property": "relaxed structure and ground state", "method": {"name": "vdW-DF3-opt2", "program": "VASP 6.6.1", "in_general": "The crystal is relaxed with density functional theory in VASP, a plane-wave PAW code, using vdW-DF3-opt2, a nonlocal van der Waals functional, with spin. DFT starts from a learned potential's guess (PET-MAD or PET-OMat) where that lies near the starting structure, and from the starting structure too where the guess goes far. A few collinear magnetic orders are tried wherever a moment survives, and the relaxation keeps the starting symmetry unless such an order lowers it. All this is at 0 K, for perfectly ordered crystals, without zero-point energy, spin–orbit coupling or a Hubbard U. VASP gives the energies, forces and stresses, and our own optimiser moves the atoms and the cell, with the stress corrected for the finite cutoff."}, "values": {"volume_Å3_per_atom": 27.03, "density_g_per_cm3": 10.32, "formation_energy_eV_per_atom": -0.844, "band_gap_eV": 0.0, "magnetic_order": "none"}, "structure": {"cell": {"a": 7.53, "b": 4.851, "c": 5.92}, "sites": [["La", "4c", 0.1859, 0.25, 0.1441], ["Au", "4c", 0.0415, 0.25, 0.652]], "relaxed_in": "vdW-DF3-opt2", "starting_structure": "a calculated one from the Materials Project", "before_relaxation": {"space_group": "Pnma", "cell": {"a": 7.651, "b": 4.894, "c": 5.885}, "sites": [["La", "4c", 0.1878, 0.25, 0.147], ["Au", "4c", 0.0399, 0.25, 0.6513]]}}, "notes_on_the_results": {"notes": ["Relaxed LaAu: space group Pnma, 8 atoms in the primitive cell, 27.03 Å³ per atom, 10.32 g/cm³", "Neighbours: La has 7 Au (1 at 3.11, 2 at 3.18 and 4 at 3.20 Å) and 8 La (4 at 3.95, 2 at 3.97 and 2 at 4.08 Å). Au has 2 Au at 3.08 Å and 7 La (1 at 3.11, 2 at 3.18 and 4 at 3.20 Å).", "Formation energy: −0.844 eV per atom, from double hcp La (space group P6_3/mmc) and fcc Au (space group Fm-3m).", "Magnetism: no moments. No lower state came from starting with parallel spins.", "Band gap (vdW-DF3-opt2): none, so it is a metal. The density of states at the Fermi level, averaged over about 0.1 eV, is 0.82 per eV per atom."]}, "run_times": {"this_calculation": ["VASP, vdW-DF3-opt2 single point, 4 runs (8 atoms): from 72 s (24 k-points, spin-polarised, light settings) to 3.2 min (240 k-points) on 16 vCPUs, summing to 8.4 min.", "The learned potential PET-OMat, finite-difference Hessian to precondition DFT's relaxation (8 atoms): 8 s on 4 vCPUs (Intel Xeon).", "VASP, vdW-DF3-opt2 relaxation (8 atoms, 90 k-points, 4 steps): 4.8 min on 16 vCPUs (Intel Xeon).", "VASP, vdW-DF3-opt2 single point with band energies (8 atoms, 200 k-points, bands at 116 k-points): 8.2 min on 16 vCPUs (Intel Xeon).", "Together these used 5.7 vCPU-hours."]}}